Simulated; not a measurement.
{"formula": "Zr2CuZn3", "space_group": "Pmm2", "property": "relaxed structure and formation energy", "method": {"name": "r²SCAN", "program": "dft", "known_error": "On alloys and other crystals with few anions or none in our tests, it missed measured formation enthalpies by 0.05 eV per atom and volumes by 1.5% on average. Its competing phases and elements may have used any of our builds. Put on one zero, their energies agreed within 0.13 meV per atom in nine of ten, but about one magnetic run in fifty ended in another state."}, "notes": ["A learned potential took the relaxation's first steps, and DFT finished it. No distortion of lower symmetry was looked for, except any that an order of spins or orbitals brings, so the crystal may be unstable against one.", "The hull is built from a list of measured and predicted phases of these elements, in the same method. Most of those were relaxed by a learned potential and then loosely by DFT, which in a few left the potential's cell as it was.", "In our tests the cohesive energies of 22 transition metals missed by 0.4 eV per atom on average, and a compound carries its elements' errors in proportion.", "The states at the Fermi level are averaged over about 0.1 eV.", "A label such as Zr1 counts that element's sites, in the structure's order.", "The formation energy is relative to ω-Zr (lower in r²SCAN than its usual form), fcc Cu and hcp Zn.", "Our list of phases has no other structure of this formula, so none was compared."], "caution": "Some of these results are doubtful; see the notes after them.", "values": {"formation_energy_eV_per_atom": -0.285, "energy_above_hull_meV_per_atom": 49, "cohesive_energy_eV_per_atom": 3.57, "band_gap_eV": 0.0, "states_at_fermi_level_per_eV_per_atom": 0.71, "unenhanced_sommerfeld_coefficient_mJ_per_K2_per_mol_of_atoms": 1.67, "density_g_per_cm3": 7.36, "volume_Å3_per_atom": 16.63, "magnetic_order": "ferromagnetic", "kind_of_order_is_decided_in_this_method": false, "net_moment_μB_per_formula_unit": 0.34, "dimensions_of_bonding": 3, "is_polar": true, "nearest_neighbours_Å": {"Cu–Zn": 2.46, "Zn–Zn": 2.46, "Zr–Cu": 2.87, "Zr–Zn": 2.87}, "neighbours": {"Zr1": "2 Cu at 2.87 Å, 10 Zn (4 at 2.89, 4 at 2.97 and 2 at 3.00 Å) and 2 Zr at 3.15 Å", "Zr2": "8 Zn (2 at 2.87, 4 at 2.96 and 2 at 2.98 Å), 4 Cu at 2.89 Å and 2 Zr at 3.15 Å", "Cu": "3 Zn (1 at 2.46 and 2 at 2.47 Å), 6 Zr (2 at 2.87 and 4 at 2.89 Å) and 2 Cu at 3.15 Å", "Zn1": "1 Cu at 2.46 Å, 4 Zn (2 at 2.46 and 2 at 3.15 Å) and 6 Zr (4 at 2.96 and 2 at 3.00 Å)", "Zn2": "2 Cu at 2.47 Å, 3 Zn (1 at 2.48 and 2 at 3.15 Å) and 6 Zr (2 at 2.87 and 4 at 2.89 Å)", "Zn3": "5 Zn (2 at 2.46, 1 at 2.48 and 2 at 3.15 Å) and 6 Zr (4 at 2.97 and 2 at 2.98 Å)"}, "lowest_mixture_of_other_formulas": [{"formula": "Zr3Cu2Zn4", "space_group": "P-6", "share_of_atoms": 0.75, "formation_energy_eV_per_atom": -0.321, "structure_is_from": "our own calculations"}, {"formula": "ZrZn2", "space_group": "Fd-3m", "share_of_atoms": 0.25, "formation_energy_eV_per_atom": -0.374, "structure_is_from": "the Materials Project"}], "energy_above_that_mixture_meV_per_atom": 49}, "structure": {"cell": {"a": 3.154, "b": 4.27, "c": 7.408}, "sites": [["Zr", "1a", 0, 0, 0], ["Zr", "1b", 0, 0.5, 0.4798], ["Cu", "1c", 0.5, 0, 0.3242], ["Zn", "1c", 0.5, 0, 0.656], ["Zn", "1d", 0.5, 0.5, 0.1557], ["Zn", "1d", 0.5, 0.5, 0.8213]], "relaxed_in": "r²SCAN", "before_relaxation": {"source": "a calculated one from the Alexandria database", "space_group": "Pmm2", "cell": {"a": 3.135, "b": 4.341, "c": 7.504}, "sites": [["Zr", "1a", 0, 0, 0], ["Zr", "1b", 0, 0.5, 0.4826], ["Cu", "1c", 0.5, 0, 0.3246], ["Zn", "1c", 0.5, 0, 0.6568], ["Zn", "1d", 0.5, 0.5, 0.1573], ["Zn", "1d", 0.5, 0.5, 0.8226]]}}, "notes_on_the_results": {"notes": ["The relaxed crystal is itself among the listed phases, one from Alexandria.", "The magnetic order is undecided, since the lowest states are too close to rank with confidence. DFT often gives a metal weak moments that the real one lacks, so this one's may not be real."]}, "run_times": {"relaxation_and_ground_state": ["The learned potential PET-MAD, first guess at the structure, which DFT may not use (6 atoms): 16 s on 4 vCPUs (AMD EPYC).", "r²SCAN single point, 14 runs: from 9 s (6 atoms, 336 k-points, light settings) to 2.0 min (12 atoms, 189 k-points, spin-polarised, light settings) on 4 vCPUs (AMD EPYC), summing to 9.6 min.", "r²SCAN single point (12 atoms, 432 k-points, spin-polarised): 21 s on 16 vCPUs (AMD EPYC).", "r²SCAN relaxation, 3 runs (6 atoms, spin-polarised): from 20 s (392 k-points, 5 steps) to 33 s (864 k-points, 4 steps) on 16 vCPUs (AMD EPYC), summing to 84 s.", "r²SCAN single point with band energies (6 atoms, 864 k-points, bands at 366 k-points, spin-polarised): 27 s on 16 vCPUs (AMD EPYC).", "Together these used 74 vCPU-minutes."]}}